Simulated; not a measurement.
{"formula": "Tl2AgPaS4", "space_group": "P2/m", "property": "refractive index and optical absorption", "method": {"name": "r²SCAN+rVV10 by independent particles, moved to HSE06's gap, without excitons, local fields, phonons or spin–orbit coupling", "program": "dft", "known_error": "In our tests on 54 crystals with direct gaps over 1.2 eV, it missed the refractive index measured below the gap by 3% on average, while Abbe numbers were about a quarter too high, and absorption near the edge was often only half the measured."}, "notes": ["The onsets share the error of HSE06's gap. In our three tests on gaps that end in an empty f level, HSE06 without spin–orbit coupling lay 0 to 1.1 eV above the measured optical gap.", "Coordinates of k are in the reciprocal axes of the conventional cell.", "The remaining notes are on the crystal's structure and ground state.", "Few compounds of Pa have been made, so a missing competing phase is likelier than usual.", "r²SCAN+rVV10 puts Cu's and Ag's filled d levels too high, so such a compound's gap is typically 0.6 to 1.1 eV too narrow, and can close.", "With spin–orbit coupling a gap in r²SCAN+rVV10 is usually too narrow, so it needn't be nearer the real one than the gap without."], "caution": "Some of these results are doubtful; see the notes after them.", "values": {"refractive_index_at_long_wavelengths": 2.95, "electronic_permittivity": 8.68, "refractive_index_at_589_nm": 3.56, "refractive_index_at_589_nm_by_polarisation": {"at 53° from c": 3.29, "along b": 3.52, "at 36° from a": 3.86}, "birefringence_at_long_wavelengths": 0.327, "birefringence_at_589_nm": 0.571, "abbe_number": null, "onset_of_direct_absorption_at_1_per_μm_eV": 1.59, "onset_above_band_gap_eV": 0.18, "onset_of_direct_absorption_at_10_per_μm_eV": 2.16, "direct_absorption_at_589_nm_per_μm": 8.0, "efficiency_of_an_ideal_solar_cell_0.5_μm_thick_by_direct_absorption_percent": 27.0}, "structure": {"cell": {"a": 6.418, "b": 4.09, "c": 7.863, "beta": 107.32}, "sites": [["Tl", "1a", 0, 0, 0], ["Tl", "1e", 0.5, 0.5, 0], ["Ag", "1f", 0, 0.5, 0.5], ["Pa", "1g", 0.5, 0, 0.5], ["S", "2m", 0.2558, 0, 0.7055], ["S", "2n", 0.2741, 0.5, 0.3008]], "relaxed_in": "r²SCAN+rVV10", "starting_structure": "a calculated one from the Alexandria database"}, "ground_state": {"method": "r²SCAN+rVV10", "program": "dft", "energy_above_hull_meV_per_atom": 0, "magnetic_order": "none"}, "notes_on_the_results": {"notes": ["Every transition is moved up by 0.73 eV, which makes the least direct gap 1.42 eV, as in HSE06. That is also its band gap, to within 0.02 eV.", "The transition across r²SCAN+rVV10's least direct gap, at the zone-boundary point k = (0.5, 0.5, −0.5), is weak: its Kane energy 2|p|²/m is 0.17 eV, as a mean over polarisations. The first transition at that point whose mean Kane energy is 1 eV or more lies 2.28 eV higher.", "Some polarisation reaches 1 per μm at 1.43 eV, and at 1.87 eV all of them do, a spread of 0.44 eV. The first polarisation lies at 25° from c and the last along b, 90° apart.", "Up to 8 eV, the mean ε₂, smoothed by 0.1 eV, has peaks of 10 at 4.7 eV and 11 at 5.6 eV.", "Light of 589 nm lies above the direct gap, so the index there is the real part of a complex one, which we haven't tested and which can change fast with the wavelength. The mean index doesn't rise from 656 nm to 486, where it is 3.44 and 3.39, so it has no Abbe number.", "Sunlight (AM1.5G) offers 32.5 mA/cm² above the band gap of 1.41 eV, of which a film 500 nm thick on a mirror, with no reflection at its front, absorbs 26.5. With only the radiative loss of a perfect absorber with that gap, a film's efficiency would be 27.0%. That is as uncertain as the absorption near the edge.", "The shift exceeds the gap that it corrects, so the strength of the absorption near the edge is uncertain. If p, d or f levels of Tl and Pa form a band edge, spin–orbit coupling mixes them, which can brighten a weak or forbidden transition, though not one that parity forbids, and can shrink the spread between polarisations. r²SCAN+rVV10 misplaces the f levels of Pa, so the transitions from or to them are unreliable.", "Spin–orbit coupling, which is left out, narrows the least direct gap by 0.17 eV, and may move the onsets by as much. The absorption at 589 nm could then be much stronger."]}, "run_times": {"this_property": ["HSE06 single point with band energies (8 atoms, 80 k-points, bands at 5 k-points): 2.7 min on 16 vCPUs (Intel Xeon).", "r²SCAN+rVV10 single point with independent-particle optics (8 atoms, 168 k-points, 84-point k-mesh for the optics, 90 bands, k·p interpolation between the k-points): 51 s on 4 vCPUs (Intel Xeon).", "r²SCAN+rVV10 single point with independent-particle optics (8 atoms, 168 k-points, 1 k-point for the optics, 25 empty bands): 33 s on 4 vCPUs (Intel Xeon).", "Together these used 48 vCPU-minutes."]}}